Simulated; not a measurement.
{"formula": "ScMg", "space_group": "Pm-3m", "property": "relaxed structure and formation energy", "method": {"name": "r²SCAN", "program": "dft", "known_error": "On alloys and other crystals with few anions or none in our tests, it missed measured formation enthalpies by 0.05 eV per atom and volumes by 1.5% on average."}, "notes": ["A learned potential took the relaxation's first steps, and DFT finished it. No distortion of lower symmetry was looked for, except any that an order of spins or orbitals brings, so the crystal may be unstable against one.", "The hull is built from a list of measured and predicted phases of these elements, in the same method. Most of those were relaxed by a learned potential and then loosely by DFT, which in a few left the potential's cell as it was.", "In our tests the cohesive energies of 22 transition metals missed by 0.4 eV per atom on average, and a compound carries its elements' errors in proportion.", "The states at the Fermi level are averaged over about 0.1 eV.", "The formation energy is relative to hcp Sc (ferromagnetic in r²SCAN, unlike the real metal; the moments lower it by about 40 meV per atom) and hcp Mg.", "Our list of phases has no other structure of this formula, so none was compared."], "caution": "Some of these results are doubtful; see the notes after them.", "structure": {"cell": {"a": 3.598}, "sites": [["Sc", "1a", 0, 0, 0], ["Mg", "1b", 0.5, 0.5, 0.5]], "relaxed_in": "r²SCAN", "before_relaxation": {"source": "a calculated one from the Materials Project", "space_group": "Pm-3m", "cell": {"a": 3.596}, "sites": [["Sc", "1a", 0, 0, 0], ["Mg", "1b", 0.5, 0.5, 0.5]]}}, "values": {"formation_energy_eV_per_atom": -0.04, "energy_above_hull_meV_per_atom": 0, "cohesive_energy_eV_per_atom": 2.91, "band_gap_eV": 0.0, "states_at_fermi_level_per_eV_per_atom": 1.01, "unenhanced_sommerfeld_coefficient_mJ_per_K2_per_mol_of_atoms": 2.39, "density_g_per_cm3": 2.47, "volume_Å3_per_atom": 23.29, "magnetic_order": "antiferromagnetic", "kind_of_order_is_decided_in_this_method": false, "net_moment_μB_per_formula_unit": 0.0, "dimensions_of_bonding": 3, "is_polar": false, "nearest_neighbours_Å": {"Sc–Mg": 3.12}, "neighbours": {"Sc": "8 Mg at 3.12 Å and 6 Sc at 3.60 Å", "Mg": "8 Sc at 3.12 Å and 6 Mg at 3.60 Å"}, "lowest_mixture_of_other_formulas": [{"formula": "Sc11Mg13", "space_group": "Cmmm", "share_of_atoms": 0.632, "formation_energy_eV_per_atom": -0.036, "structure_is_by_analogy": true}, {"formula": "Sc4Mg3", "space_group": "I4/mmm", "share_of_atoms": 0.368, "formation_energy_eV_per_atom": -0.036, "structure_is_from": "Alexandria"}], "energy_above_that_mixture_meV_per_atom": -3}, "notes_on_the_results": {"notes": ["The relaxed crystal is itself among the listed phases, one from the Materials Project, and the Materials Project or the COD lists a sample in its space group.", "The magnetic order is undecided, since the lowest states are too close to rank with confidence. DFT often gives a metal weak moments that the real one lacks, so this one's may not be real.", "In its magnetic order, a distortion strains the crystal by up to 0.8%, which is averaged out in the structure that is given."]}, "run_times": {"relaxation_and_ground_state": ["r²SCAN single point, 7 runs: from 1 s (2 atoms, 1,458 k-points, light settings) to 25 s (4 atoms, 1,024 k-points, spin-polarised, light settings) on 4 vCPUs, summing to 63 s.", "r²SCAN relaxation, 3 runs (2 atoms, 3 steps): from 3 s (2,048 k-points) to 11 s (4,394 k-points) on 4 vCPUs, summing to 20 s.", "r²SCAN relaxation (4 atoms, 2,744 k-points, spin-polarised, 6 steps): 24 s on 16 vCPUs (AMD EPYC).", "r²SCAN single point with band energies (4 atoms, 2,744 k-points, bands at 234 k-points, spin-polarised): 10 s on 16 vCPUs (AMD EPYC).", "Together these used 15 vCPU-minutes."]}}